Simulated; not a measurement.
{"formula": "Y2ScMg", "space_group": "Cmmm", "property": "plasma frequency and Fermi velocity", "method": {"name": "r²SCAN", "program": "The DFT code and BoltzTraP2 26.3.1", "known_error": "In our tests on 28 metals, its plasma frequencies missed the measured ones by 13% in the median and were mostly too high, most of all in the magnets Fe and FeSn, at 1.7 and 2.6 times the measured."}, "notes": ["BoltzTraP2 interpolated the bands from 693 irreducible k-points. The sums over the Fermi surface are at 300 K, without spin–orbit coupling, averaged over magnetic domains. The plasma frequency is Drude's, unscreened. All electrons are taken to have one mean free path λ, which isn't calculated. Correlations that make electrons heavier are left out.", "These are the figures of the magnetic order that is given, and can change much with that order."], "caution": "The crystal's structure or ground state is in some doubt; see the notes after the results.", "values": {"plasma_frequency_eV": 2.25, "rms_fermi_velocity_1e5_m_per_s": 2.32, "resistivity_times_mean_free_path_1e-16_ohm_m2": 24.1, "lowest_plasma_frequency_eV": 2.05, "highest_plasma_frequency_eV": 2.5, "resistivity_times_mean_free_path_along_best_axis_1e-16_ohm_m2": 20.1, "resistivity_times_mean_free_path_along_worst_axis_1e-16_ohm_m2": 28.2}, "structure": {"cell": {"a": 7.479, "b": 8.109, "c": 3.768}, "sites": [["Y", "4e", 0.25, 0.25, 0], ["Sc", "2c", 0.5, 0, 0.5], ["Mg", "2d", 0, 0, 0.5]], "relaxed_in": "r²SCAN", "starting_structure": "a calculated one from the Alexandria database"}, "ground_state": {"method": "r²SCAN", "program": "dft", "energy_above_hull_meV_per_atom": 84, "magnetic_order": "antiferromagnetic"}, "notes_on_the_results": {"notes": ["The plasma frequency is 2.50 eV along c, 2.17 along b and 2.05 along a, with a root mean square of 2.25. On their own k-mesh, these sums have 1.03 states per eV and atom at the Fermi level.", "The resistivity times λ is 20.1 × 10⁻¹⁶ Ω m² along c, 25.7 along b and 28.2 along a, with a harmonic mean of 24.1.", "The remaining notes are on the crystal's structure and ground state.", "Only some starts reach its moments, and DFT often gives such a metal moments that the real one lacks, so this one's may not be real.", "In its magnetic order, a distortion strains the crystal by up to 0.2%, which is averaged out in the structure that is given."]}, "run_times": {"this_property": ["r²SCAN single point with band energies, 5 runs (8 atoms, 936 k-points, spin-polarised): from 88 s (bands at 693 k-points) to 2.6 min (bands at 320 k-points) on 16 vCPUs (Intel Xeon), summing to 9.2 min.", "BoltzTraP2, band interpolation and Boltzmann transport, 3 runs (8 atoms, 16 bands): from 5 s (255 irreducible k-points) to 13 s (693 irreducible k-points) on 4 vCPUs (AMD EPYC), summing to 24 s.", "Together these used 2.5 vCPU-hours."]}}